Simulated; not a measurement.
{"material": "amorphous SiO₂/largely crystalline HfO₂ with an oxide layer of 75% Sn and 25% Ge", "family": "dipole layers between amorphous silica and largely crystalline hafnia", "design": {"dopant": "Sn", "codopant": "Ge", "share": 25}, "added_cations_1e14_per_cm2": {"Ge": 1.81, "Sn": 5.44}, "method": "Learned potentials made this structure. NEP89 quenched the two films, and PET-MAD relaxed them, and then, with every mass set to 25 u, melted the middle of the stack at 5000 K, held it at 3200 K for 4.5 ps, cooled it to 1400 K in 9 ps and then to 100 K, and relaxed it. r²SCAN at 500 eV (PAW, Γ point, dipole correction) then relaxed it for up to 12 steps, towards 0.12 eV/Å. Atoms tagged 0 stayed where the potentials put them, and those tagged 2 moved as one body. The undoped stacks' and crystalline oxides' values were calculated beforehand in the DFT code, with the same PAW files. A threshold shift is the vacuum step of a blank, which is the same stack with a layer of HfO₂, less this stack's.", "check_against_measurements": "This method missed its check: for six elements, differences between mean shifts were 0.32 V off, where 0.25 was allowed and predicting no change gives 0.44. That supports a large change's direction, and not its size. The other quantities are unchecked. No measured shift was compared for Ge. No measured shift was compared for Sn.", "limits": "There is no silicon channel, gate metal or fixed charge, and the layer was put at the interface by hand. The potentials have no explicit long-range electrostatics. PET-MAD's energies favour large dipoles more than r²SCAN's do, so it probably exaggerates differences between layers. The slab's free faces can set its gap. The melt's height is fixed by an assumed volume for each oxide, which the added thickness mostly repeats.", "note": "This is one small glass. Its step scatters from glass to glass by 0.6 to 1.2 V, depending on the layer, so only the mean of many is a prediction. A state's shares are as the DFT code divides it among the atoms, and another division would give other shares.", "zero_of_the_shifts": "The blank only adds HfO₂ to HfO₂, which should shift nothing, yet its vacuum step lies 0.26 ± 0.05 V from that of the stack with no layer, for an unknown cause. So the zero of these shifts is unsure by about that much, and those from the blank were mostly more negative than the measured ones.", "threshold_shift_of_all_cells_V": {"mean": 0.03, "standard_error": 0.074, "cells": 123, "mean_from_the_stack_with_no_layer": 0.295}, "r2SCAN": {"vacuum_step_hafnia_less_silica_eV": -1.967, "slab_gap_eV": 2.947, "highest_filled_state_shares": {"O": 0.58, "Si": 0.0, "Hf": 0.03, "Ge": 0.01, "Sn": 0.39}, "lowest_empty_state_shares": {"O": 0.57, "Si": 0.02, "Hf": 0.07, "Ge": 0.01, "Sn": 0.33}, "threshold_shift_V": 0.19, "largest_force_left_eV_per_angstrom": 0.054, "dopants": {"Ge": {"effective_coordination_number": 3.97, "oxygen_bond_angstrom": 1.749, "share_of_its_oxygens_on_Si": 0.5, "share_of_its_oxygens_on_Hf": 0.25}, "Sn": {"effective_coordination_number": 4.46, "oxygen_bond_angstrom": 2.053, "share_of_its_oxygens_on_Si": 0.29, "share_of_its_oxygens_on_Hf": 0.62}}, "Si_O_Si_bridges": 39, "oxygens_on_one_Si": 18, "O_O_bonds": 1}, "structure_from_the_learned_potentials": {"cell_angstrom": [10.5, 10.5, 30.0], "elements": "O O Si O Si Si Si O O O O Si O O O O O O O Si O Si O Si O Si Si O O Si O Si O O O O O Si O O Si O Si Si O O Si O O O O Si Si O O O Si O Si O O O O O O O O Si O Si Si O O O O O Hf O O Hf Hf Hf O O Hf O O O O O Hf O O Hf Hf Hf Hf O O O O O Hf O Hf O O O Hf O O O O O O O Hf Hf Hf Hf Hf O Hf Hf O O O O O O Hf O O Hf O O O Hf O O Hf O O O Ge Sn Ge Sn O Sn O O O O Sn Sn O O O Sn O O O O O O O O", "tags": "101011100100100101101010100100100100001110111010000001001110011101100010112121111111211222211212121111211221211222221111112121111111211112211111111111111111111111111111", "positions_angstrom": [[3.662, 1.287, 10.194], [4.858, 1.587, 7.818], [4.899, 6.715, 9.709], [4.294, 5.002, 6.897], [9.952, 4.235, 12.39], [4.39, 1.463, 11.657], [7.402, 0.37, 11.946], [9.667, 4.363, 6.301], [8.791, 8.791, 8.445], [8.816, 3.937, 13.539], [9.619, 6.216, 7.964], [8.195, 3.984, 6.922], [4.431, 5.475, 10.682], [8.882, 0.385, 5.35], [7.023, 5.058, 6.566], [9.406, 3.676, 10.955], [2.601, 3.229, 6.085], [3.928, 6.707, 18.383], [6.674, 3.918, 10.834], [2.325, 1.642, 6.186], [4.276, 9.262, 17.688], [7.65, 1.052, 6.196], [2.126, 4.798, 17.37], [9.894, 7.629, 8.701], [10.037, 8.747, 13.247], [5.708, 5.776, 7.154], [1.197, 8.036, 6.425], [8.049, 7.431, 12.256], [0.794, 8.129, 8.023], [0.125, 5.529, 6.871], [5.3, 7.899, 10.74], [8.999, 10.402, 8.45], [2.305, 1.253, 7.789], [9.914, 9.616, 19.42], [0.942, 1.291, 5.443], [7.701, 0.554, 7.748], [5.988, 5.991, 8.741], [3.509, 1.893, 8.696], [9.192, 0.424, 10.009], [7.55, 9.788, 13.132], [5.305, 4.436, 11.658], [0.524, 9.231, 5.573], [1.412, 3.266, 14.407], [4.132, 7.727, 17.106], [3.544, 0.686, 12.821], [8.339, 3.732, 8.519], [9.096, 6.723, 11.278], [3.242, 3.494, 8.705], [4.696, 9.592, 7.262], [5.389, 7.23, 6.492], [7.774, 2.646, 6.143], [4.857, 0.524, 6.561], [4.173, 8.086, 7.17], [8.231, 5.832, 10.253], [3.883, 7.493, 8.663], [3.593, 0.827, 5.577], [8.11, 4.228, 10.086], [8.959, 7.419, 17.768], [8.456, 8.474, 13.438], [1.544, 5.079, 7.531], [6.196, 0.616, 5.662], [10.113, 5.848, 12.23], [5.86, 0.762, 11.658], [10.072, 7.567, 10.307], [0.556, 6.672, 5.804], [7.975, 10.26, 10.512], [2.898, 6.561, 13.368], [10.387, 0.167, 5.93], [2.803, 8.039, 6.309], [2.924, 4.26, 7.3], [3.378, 4.091, 16.57], [10.269, 0.291, 7.54], [5.049, 2.7, 21.346], [8.502, 1.089, 21.872], [6.11, 4.545, 22.826], [6.742, 1.691, 14.489], [1.836, 6.292, 23.803], [5.138, 6.422, 21.167], [6.947, 9.926, 17.137], [1.906, 6.501, 19.68], [4.535, 6.263, 14.608], [10.19, 2.648, 17.148], [0.419, 7.027, 15.223], [8.525, 8.134, 21.777], [9.521, 1.043, 23.581], [7.431, 2.684, 20.075], [6.98, 4.76, 18.476], [6.109, 1.045, 22.834], [8.307, 2.793, 23.928], [3.165, 8.043, 23.765], [6.998, 6.298, 22.208], [8.109, 7.95, 14.919], [3.876, 2.886, 17.567], [1.836, 9.789, 23.807], [4.005, 8.046, 21.926], [6.999, 2.794, 22.209], [1.568, 2.584, 19.96], [8.305, 6.287, 23.923], [10.237, 5.831, 19.788], [1.068, 7.23, 17.941], [5.206, 1.033, 18.604], [3.179, 7.354, 15.899], [9.522, 4.543, 23.568], [3.066, 8.218, 20.129], [5.772, 3.001, 18.746], [3.161, 1.041, 23.754], [0.084, 2.785, 22.865], [2.989, 1.033, 19.947], [6.999, 9.795, 22.211], [8.538, 4.412, 21.769], [2.727, 6.332, 21.923], [8.304, 9.789, 23.934], [0.083, 6.291, 22.867], [0.083, 9.789, 22.876], [6.108, 8.045, 22.835], [0.796, 4.538, 24.641], [3.902, 4.478, 21.686], [4.051, 1.044, 21.924], [3.293, 0.818, 17.695], [8.707, 4.512, 19.593], [5.722, 6.107, 19.185], [7.65, 6.288, 20.287], [9.521, 8.043, 23.577], [9.324, 7.671, 19.836], [3.163, 4.545, 23.753], [2.845, 3.741, 15.01], [0.521, 0.978, 20.683], [2.64, 9.839, 21.975], [2.234, 8.688, 11.967], [5.606, 7.298, 16.375], [5.772, 9.722, 19.109], [5.088, 9.772, 21.126], [0.795, 1.043, 24.65], [9.094, 0.946, 19.883], [1.913, 9.458, 14.708], [9.592, 4.533, 17.556], [4.703, 4.455, 19.696], [1.834, 2.79, 23.801], [0.794, 8.038, 24.648], [6.502, 7.932, 18.712], [1.479, 9.721, 20.105], [4.652, 4.975, 16.217], [10.057, 2.912, 19.457], [2.617, 2.701, 21.91], [2.671, 0.481, 14.335], [0.415, 8.995, 16.728], [8.263, 2.326, 13.906], [0.496, 5.72, 16.669], [9.143, 1.796, 15.41], [1.295, 7.881, 13.583], [1.818, 9.934, 18.132], [5.439, 5.172, 13.085], [4.477, 3.053, 11.91], [1.353, 1.651, 14.406], [7.414, 8.021, 16.729], [7.382, 1.159, 16.332], [3.607, 0.791, 15.762], [0.908, 3.734, 12.928], [8.884, 1.26, 17.852], [4.039, 8.024, 12.24], [6.694, 2.773, 17.062], [5.182, 7.998, 13.796], [7.433, 10.144, 20.169], [8.402, 1.582, 12.34], [2.21, 4.515, 20.26], [0.705, 7.896, 20.636], [0.367, 3.843, 15.525], [1.452, 2.047, 17.908]]}, "structure_after_r2SCAN": {"cell_angstrom": [10.5, 10.5, 30.0], "elements": "O O Si O Si Si Si O O O O Si O O O O O O O Si O Si O Si O Si Si O O Si O Si O O O O O Si O O Si O Si Si O O Si O O O O Si Si O O O Si O Si O O O O O O O O Si O Si Si O O O O O Hf O O Hf Hf Hf O O Hf O O O O O Hf O O Hf Hf Hf Hf O O O O O Hf O Hf O O O Hf O O O O O O O Hf Hf Hf Hf Hf O Hf Hf O O O O O O Hf O O Hf O O O Hf O O Hf O O O Ge Sn Ge Sn O Sn O O O O Sn Sn O O O Sn O O O O O O O O", "tags": "101011100100100101101010100100100100001110111010000001001110011101100010112121111111211222211212121111211221211222221111112121111111211112211111111111111111111111111111", "positions_angstrom": [[3.675, 1.286, 10.181], [4.858, 1.587, 7.818], [4.887, 6.702, 9.698], [4.294, 5.002, 6.897], [10.007, 4.346, 12.31], [4.455, 1.484, 11.598], [7.46, 0.443, 11.888], [9.667, 4.363, 6.301], [8.791, 8.791, 8.445], [8.886, 4.044, 13.468], [9.619, 6.216, 7.964], [8.195, 3.984, 6.922], [4.406, 5.435, 10.615], [8.882, 0.385, 5.35], [7.023, 5.058, 6.566], [9.448, 3.773, 10.897], [2.601, 3.229, 6.085], [3.982, 6.814, 18.234], [6.686, 3.927, 10.802], [2.325, 1.642, 6.186], [4.33, 9.381, 17.541], [7.65, 1.052, 6.196], [2.274, 4.87, 17.122], [9.894, 7.629, 8.701], [10.027, 8.825, 13.109], [5.708, 5.776, 7.154], [1.197, 8.036, 6.425], [8.002, 7.52, 12.194], [0.794, 8.129, 8.023], [0.125, 5.529, 6.871], [5.307, 7.887, 10.719], [8.999, 10.402, 8.45], [2.305, 1.253, 7.789], [9.994, 9.748, 19.314], [0.942, 1.291, 5.443], [7.701, 0.554, 7.748], [5.988, 5.991, 8.741], [3.509, 1.893, 8.696], [9.253, 0.445, 9.99], [7.575, 9.902, 13.117], [5.311, 4.456, 11.6], [0.524, 9.231, 5.573], [1.504, 3.305, 14.211], [4.184, 7.841, 16.962], [3.675, 0.577, 12.723], [8.339, 3.732, 8.519], [9.063, 6.795, 11.247], [3.242, 3.494, 8.705], [4.696, 9.592, 7.262], [5.389, 7.23, 6.492], [7.774, 2.646, 6.143], [4.857, 0.524, 6.561], [4.173, 8.086, 7.17], [8.207, 5.879, 10.243], [3.883, 7.493, 8.663], [3.593, 0.827, 5.577], [8.113, 4.27, 10.06], [9.011, 7.568, 17.67], [8.454, 8.559, 13.357], [1.544, 5.079, 7.531], [6.196, 0.616, 5.662], [10.114, 5.967, 12.211], [5.931, 0.82, 11.545], [10.082, 7.603, 10.3], [0.556, 6.672, 5.804], [8.056, 10.243, 10.512], [2.942, 6.692, 13.214], [10.387, 0.167, 5.93], [2.803, 8.039, 6.309], [2.924, 4.26, 7.3], [3.507, 4.153, 16.317], [10.269, 0.291, 7.54], [5.116, 2.854, 21.236], [8.583, 1.231, 21.703], [6.194, 4.691, 22.653], [6.796, 1.84, 14.403], [1.919, 6.438, 23.63], [5.207, 6.55, 21.006], [6.994, 10.026, 16.989], [1.989, 6.638, 19.516], [4.597, 6.424, 14.433], [10.275, 2.748, 16.99], [0.456, 7.076, 15.042], [8.6, 8.276, 21.611], [9.604, 1.189, 23.407], [7.492, 2.834, 19.9], [7.071, 4.938, 18.261], [6.192, 1.191, 22.66], [8.39, 2.939, 23.754], [3.248, 8.189, 23.591], [7.082, 6.444, 22.034], [8.148, 7.993, 14.828], [4.026, 2.972, 17.325], [1.919, 9.935, 23.633], [4.082, 8.185, 21.757], [7.082, 2.94, 22.035], [1.648, 2.725, 19.793], [8.388, 6.433, 23.75], [10.318, 5.96, 19.648], [1.153, 7.301, 17.754], [5.324, 1.165, 18.403], [3.222, 7.457, 15.767], [9.606, 4.69, 23.395], [3.154, 8.376, 19.955], [5.889, 3.134, 18.502], [3.244, 1.187, 23.581], [0.167, 2.931, 22.691], [3.084, 1.179, 19.766], [7.082, 9.941, 22.038], [8.628, 4.548, 21.594], [2.798, 6.477, 21.754], [8.387, 9.935, 23.76], [0.166, 6.437, 22.694], [0.166, 9.935, 22.703], [6.191, 8.191, 22.662], [0.879, 4.684, 24.467], [3.998, 4.618, 21.514], [4.132, 1.19, 21.76], [3.369, 0.925, 17.538], [8.793, 4.661, 19.394], [5.788, 6.227, 19.021], [7.723, 6.413, 20.124], [9.604, 8.189, 23.403], [9.403, 7.807, 19.69], [3.246, 4.691, 23.579], [2.954, 3.739, 14.792], [0.61, 1.128, 20.527], [2.717, 9.983, 21.81], [2.183, 8.783, 11.778], [5.658, 7.408, 16.244], [5.827, 9.859, 18.964], [5.163, 9.917, 20.973], [0.879, 1.189, 24.476], [9.186, 1.074, 19.724], [1.903, 9.478, 14.527], [9.72, 4.658, 17.376], [4.821, 4.553, 19.523], [1.918, 2.936, 23.628], [0.878, 8.184, 24.475], [6.547, 8.068, 18.582], [1.555, 9.86, 19.95], [4.758, 5.066, 15.973], [10.133, 3.046, 19.284], [2.686, 2.845, 21.736], [2.678, 0.49, 14.169], [0.53, 9.067, 16.537], [8.322, 2.435, 13.795], [0.65, 5.78, 16.468], [9.252, 1.857, 15.246], [1.264, 7.913, 13.368], [1.867, 10.056, 17.964], [5.479, 5.26, 12.986], [4.503, 3.063, 11.908], [1.407, 1.696, 14.104], [7.465, 8.118, 16.626], [7.51, 1.228, 16.192], [3.56, 0.846, 15.607], [0.985, 3.862, 12.776], [9.015, 1.312, 17.691], [4.017, 8.269, 12.138], [6.975, 2.908, 16.924], [5.184, 8.211, 13.676], [7.499, 10.291, 20.004], [8.446, 1.673, 12.24], [2.311, 4.657, 20.065], [0.795, 8.031, 20.47], [0.484, 3.874, 15.357], [1.547, 2.177, 17.746]]}, "run_times": ["melt and quench of 2 cells with the learned potential PET-MAD, 64 runs (168 atoms): 3,478 to 8,667 s each on 4 vCPUs (AMD EPYC).", "r²SCAN relaxation, 128 runs (168 atoms): 98 to 833 s each on 16 vCPUs (AMD EPYC, Intel Xeon).", "HSE06 single point, 4 runs (168 atoms): 520 to 907 s each on 16 vCPUs (AMD EPYC, Intel Xeon)."]}